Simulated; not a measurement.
{"film": "amorphous In–Ga–Zn oxide (In:Ga:Zn = 2:1:3)", "defect": "none", "method": "Plane-wave PAW DFT in VASP 6.6.1, with the potentials In_d, Ga_d_GW, Zn, O and H, at 450 eV, in a periodic amorphous cell of about 72 metal atoms, made self-consistent at the one k-point (¼, ¼, ¼). Each run begins with a rough one in PBEsol, which in a charged cell gives a BRMIX warning, as it starts from neutral atoms. Every run is a single point at a structure that r²SCAN relaxed in our DFT code, in a cell that a learned potential had quenched. The O K edge is the absorption of X-rays by one O's 1s electron, in the dipole approximation, as the mean of three polarisations. The cell is made self-consistent, without spin, with a whole 1s electron or half of one taken from that O and from the cell, in the meta-GGA r²SCAN or LAK. With that density held, the empty levels are found at four special k-points. A line's energy is its level, plus the cost in total energy of the whole hole in the same functional, plus one constant for each method, which puts crystalline ZnO's highest peak at 537.6 eV, the median of seven published spectra, which span 1.1 eV. Lines are Gaussians, 1 eV wide at half height, and there are no vibrations or excitations of a second electron. Everything is for 528 to 548 eV. The edge is where the cross-section first reaches 0.25 Mb, the mean energy is weighted by it, and a peak is a maximum that stands out by 3% of the highest. An initial-state shift is the depth of r²SCAN's 1s level with no hole, less the mean in the perfect cell. The O were drawn at random. In, Ga and Zn count as bonded to O within 2.65, 2.35 and 2.5 Å, and to H within 2.45, 2.2 and 2.25, and H to O within 1.3.", "film's_making": "The film is modelled by 7 cubic, periodic and stoichiometric cells of 162 atoms, with no surface and no hydrogen of their own. A learned potential cooled each from a melt, at 10 K/ps from 1,900 to 700 K, at no pressure. 3 more of this film's cells were dropped for beginning to crystallise. r²SCAN relaxed the cells to zero pressure, though a cube keeps a shear stress of about 1 GPa, and aged them: it put a vacancy (neutral, and +2) or a proton at each O, or a hydride beside each metal atom, relaxed, undid that and relaxed again, and kept any form that was over 0.04 eV lower with no O–O or metal–metal bond. A wider search can still find lower ones. A sputtered or ALD film isn't made so, and its structure may differ.", "known_errors": "At three sites in r²SCAN with a whole hole, a 3×3×3 mesh in place of the four k-points changed the cross-section by 1% on average, and moved the edge and peaks by at most 0.1 eV, though a faint peak can come or go. No larger cell was tried, and no second code has repeated a spectrum.", "lab_check": "Six measured peaks of crystalline β-Ga₂O₃, In₂O₃ and Mg(OH)₂ were compared with our nearest ones. On the scale that we had fixed beforehand, from the highest peaks of ZnO and MgO, r²SCAN's with a whole hole were 1.0 eV off on average, or 30% of the peaks' spacing, which misses our bar of 15%. That matched different peaks of MgO, so after seeing the spectra we set the scale here on ZnO alone. On it the miss is 0.5 eV (15%) with a whole hole in either functional, which is no fresh test. Half a hole does as well on the oxides, but gives no separate first peak in the hydroxide. The heights weren't checked, and we found no measured spectrum of a film like these or of a defect.", "series": "O K edges: perfect cells of amorphous In–Ga–Zn oxide (In:Ga:Zn = 2:1:3)", "cell": {"name": "cell 6", "atoms": "In24 Ga12 Zn36 O90", "side_Å": 12.56, "film's_density_g/cm³": 6.06}, "atoms": [{"O": "atom 119", "neighbours_(and_how_many_O_each_metal_has)": "In at 2.05 Å (5 O), Zn at 2.16 Å (5 O), In at 2.28 Å (6 O), In at 2.29 Å (6 O)", "initial-state_shift_in_r²SCAN_eV": -0.33, "cross-section_in_Mb_at_every_0.5_eV_from_528_eV": {"r²SCAN, whole hole": "0.00 0.00 0.00 0.00 0.02 0.08 0.20 0.40 0.65 0.92 0.99 0.90 0.78 0.63 0.48 0.43 0.48 0.51 0.53 0.57 0.60 0.63 0.67 0.78 0.82 0.73 0.64 0.58 0.52 0.47 0.41 0.35 0.30 0.27 0.24 0.24 0.22 0.21 0.23 0.25 0.27"}, "peaks_in_eV_(and_Mb)": {"r²SCAN, whole hole": "532.9 (0.99), 539.9 (0.82)", "r²SCAN, half a hole": "532.9 (1.12), 539.8 (0.98)", "LAK, whole hole": "532.9 (0.94), 539.9 (0.79)"}, "edge_eV": {"r²SCAN, whole hole": 531.13, "r²SCAN, half a hole": 530.94, "LAK, whole hole": 531.07}, "mean_energy_eV": {"r²SCAN, whole hole": 538.06, "r²SCAN, half a hole": 538.12, "LAK, whole hole": 538.05}}, {"O": "atom 104", "neighbours_(and_how_many_O_each_metal_has)": "Zn at 1.94 Å (4 O), Ga at 1.99 Å (5 O), Zn at 2.16 Å (5 O), In at 2.27 Å (6 O)", "initial-state_shift_in_r²SCAN_eV": -0.6, "cross-section_in_Mb_at_every_0.5_eV_from_528_eV": {"r²SCAN, whole hole": "0.00 0.00 0.00 0.00 0.01 0.02 0.06 0.13 0.25 0.42 0.69 0.95 1.04 0.92 0.68 0.58 0.66 0.78 0.83 0.85 0.86 0.89 0.86 0.76 0.67 0.57 0.51 0.47 0.44 0.41 0.39 0.37 0.35 0.33 0.28 0.27 0.28 0.28 0.28 0.28 0.29"}, "peaks_in_eV_(and_Mb)": {"r²SCAN, whole hole": "533.9 (1.04), 538.6 (0.89)", "r²SCAN, half a hole": "534.0 (1.00), 538.6 (1.12)", "LAK, whole hole": "533.8 (1.00), 538.6 (0.85)"}, "edge_eV": {"r²SCAN, whole hole": 532.0, "r²SCAN, half a hole": 531.91, "LAK, whole hole": 531.97}, "mean_energy_eV": {"r²SCAN, whole hole": 538.43, "r²SCAN, half a hole": 538.69, "LAK, whole hole": 538.42}}, {"O": "atom 160", "neighbours_(and_how_many_O_each_metal_has)": "Ga at 1.86 Å (4 O), Zn at 1.98 Å (4 O), Zn at 2.06 Å (4 O), In at 2.25 Å (6 O)", "initial-state_shift_in_r²SCAN_eV": 0.47, "cross-section_in_Mb_at_every_0.5_eV_from_528_eV": {"r²SCAN, whole hole": "0.00 0.00 0.00 0.00 0.00 0.00 0.01 0.04 0.11 0.22 0.43 0.77 1.00 1.04 1.12 1.13 1.01 0.88 0.79 0.75 0.86 0.93 0.81 0.67 0.59 0.54 0.48 0.40 0.33 0.31 0.33 0.35 0.34 0.31 0.27 0.26 0.25 0.27 0.28 0.30 0.33"}, "peaks_in_eV_(and_Mb)": {"r²SCAN, whole hole": "535.3 (1.14), 538.4 (0.93), 543.6 (0.35)", "r²SCAN, half a hole": "535.4 (1.18), 538.3 (1.14)", "LAK, whole hole": "535.3 (1.14), 538.4 (0.87)"}, "edge_eV": {"r²SCAN, whole hole": 532.59, "r²SCAN, half a hole": 532.52, "LAK, whole hole": 532.52}, "mean_energy_eV": {"r²SCAN, whole hole": 538.39, "r²SCAN, half a hole": 538.74, "LAK, whole hole": 538.35}}, {"O": "atom 131", "neighbours_(and_how_many_O_each_metal_has)": "Zn at 1.98 Å (4 O), Ga at 2.00 Å (5 O), Zn at 2.05 Å (4 O), In at 2.28 Å (6 O)", "initial-state_shift_in_r²SCAN_eV": 0.46, "cross-section_in_Mb_at_every_0.5_eV_from_528_eV": {"r²SCAN, whole hole": "0.00 0.00 0.00 0.00 0.00 0.00 0.02 0.05 0.14 0.30 0.64 1.02 1.18 1.14 1.15 1.24 1.12 0.89 0.68 0.60 0.63 0.63 0.60 0.55 0.51 0.43 0.40 0.47 0.49 0.40 0.31 0.25 0.24 0.26 0.25 0.25 0.27 0.26 0.27 0.31 0.35"}, "peaks_in_eV_(and_Mb)": {"r²SCAN, whole hole": "534.1 (1.18), 535.5 (1.24), 541.8 (0.50)", "r²SCAN, half a hole": "535.9 (1.48), 541.5 (0.69)", "LAK, whole hole": "534.0 (1.19), 535.4 (1.19), 538.2 (0.60), 541.9 (0.47)"}, "edge_eV": {"r²SCAN, whole hole": 532.38, "r²SCAN, half a hole": 532.26, "LAK, whole hole": 532.32}, "mean_energy_eV": {"r²SCAN, whole hole": 538.06, "r²SCAN, half a hole": 538.33, "LAK, whole hole": 538.0}}, {"O": "atom 110", "neighbours_(and_how_many_O_each_metal_has)": "Zn at 2.00 Å (4 O), In at 2.05 Å (5 O), In at 2.13 Å (6 O), Zn at 2.18 Å (5 O)", "initial-state_shift_in_r²SCAN_eV": -0.3, "cross-section_in_Mb_at_every_0.5_eV_from_528_eV": {"r²SCAN, whole hole": "0.00 0.00 0.00 0.00 0.01 0.03 0.07 0.14 0.25 0.39 0.52 0.75 1.02 1.03 0.82 0.65 0.61 0.65 0.69 0.85 1.12 1.19 0.96 0.75 0.68 0.65 0.56 0.46 0.38 0.35 0.34 0.30 0.27 0.26 0.23 0.20 0.20 0.21 0.23 0.24 0.23"}, "peaks_in_eV_(and_Mb)": {"r²SCAN, whole hole": "534.2 (1.06), 538.3 (1.21)", "r²SCAN, half a hole": "534.2 (1.00), 538.5 (1.36)", "LAK, whole hole": "534.2 (1.04), 538.3 (1.17)"}, "edge_eV": {"r²SCAN, whole hole": 531.99, "r²SCAN, half a hole": 531.78, "LAK, whole hole": 532.0}, "mean_energy_eV": {"r²SCAN, whole hole": 538.24, "r²SCAN, half a hole": 538.54, "LAK, whole hole": 538.25}}, {"O": "atom 86", "neighbours_(and_how_many_O_each_metal_has)": "Ga at 1.87 Å (5 O), Zn at 1.97 Å (4 O), In at 2.18 Å (6 O), In at 2.49 Å (6 O)", "initial-state_shift_in_r²SCAN_eV": -0.5, "cross-section_in_Mb_at_every_0.5_eV_from_528_eV": {"r²SCAN, whole hole": "0.00 0.00 0.00 0.00 0.01 0.03 0.08 0.20 0.40 0.59 0.70 0.71 0.70 0.77 0.76 0.65 0.64 0.70 0.74 0.74 0.70 0.61 0.54 0.55 0.60 0.62 0.59 0.54 0.53 0.52 0.53 0.57 0.58 0.54 0.46 0.44 0.46 0.45 0.42 0.39 0.36"}, "peaks_in_eV_(and_Mb)": {"r²SCAN, whole hole": "534.7 (0.79), 537.3 (0.74), 540.5 (0.62), 543.8 (0.58), 546.1 (0.46)", "r²SCAN, half a hole": "534.6 (0.83), 537.4 (0.86), 540.3 (0.74), 543.7 (0.72)", "LAK, whole hole": "534.6 (0.77), 537.4 (0.70), 540.6 (0.61), 543.8 (0.57), 546.0 (0.45)"}, "edge_eV": {"r²SCAN, whole hole": 531.65, "r²SCAN, half a hole": 531.42, "LAK, whole hole": 531.6}, "mean_energy_eV": {"r²SCAN, whole hole": 539.11, "r²SCAN, half a hole": 539.31, "LAK, whole hole": 539.09}}, {"O": "atom 113", "neighbours_(and_how_many_O_each_metal_has)": "Ga at 1.86 Å (4 O), Zn at 1.89 Å (4 O), In at 2.15 Å (6 O)", "initial-state_shift_in_r²SCAN_eV": 0.23, "cross-section_in_Mb_at_every_0.5_eV_from_528_eV": {"r²SCAN, whole hole": "0.00 0.00 0.00 0.00 0.00 0.00 0.01 0.05 0.14 0.32 0.56 0.79 1.04 1.22 1.22 1.00 0.92 0.91 0.89 0.87 0.81 0.74 0.63 0.49 0.37 0.31 0.31 0.30 0.28 0.27 0.27 0.28 0.28 0.27 0.27 0.28 0.30 0.33 0.33 0.32 0.32"}, "peaks_in_eV_(and_Mb)": {"r²SCAN, whole hole": "534.7 (1.26)", "r²SCAN, half a hole": "534.9 (1.17), 536.9 (1.22)", "LAK, whole hole": "534.7 (1.25)"}, "edge_eV": {"r²SCAN, whole hole": 532.34, "r²SCAN, half a hole": 532.32, "LAK, whole hole": 532.32}, "mean_energy_eV": {"r²SCAN, whole hole": 538.14, "r²SCAN, half a hole": 538.4, "LAK, whole hole": 538.1}}, {"O": "atom 95", "neighbours_(and_how_many_O_each_metal_has)": "Ga at 1.84 Å (4 O), In at 2.01 Å (4 O), In at 2.31 Å (6 O)", "initial-state_shift_in_r²SCAN_eV": 0.07, "cross-section_in_Mb_at_every_0.5_eV_from_528_eV": {"r²SCAN, whole hole": "0.00 0.00 0.00 0.00 0.01 0.08 0.21 0.35 0.46 0.54 0.66 0.79 0.91 0.89 0.83 0.79 0.73 0.67 0.68 0.65 0.62 0.63 0.61 0.53 0.45 0.37 0.33 0.32 0.32 0.33 0.32 0.35 0.40 0.44 0.47 0.51 0.52 0.49 0.46 0.45 0.42"}, "peaks_in_eV_(and_Mb)": {"r²SCAN, whole hole": "534.2 (0.92), 545.9 (0.52)", "r²SCAN, half a hole": "535.3 (1.01), 538.3 (0.84), 545.6 (0.58)", "LAK, whole hole": "534.2 (0.93), 545.9 (0.51)"}, "edge_eV": {"r²SCAN, whole hole": 531.12, "r²SCAN, half a hole": 531.06, "LAK, whole hole": 531.04}, "mean_energy_eV": {"r²SCAN, whole hole": 538.62, "r²SCAN, half a hole": 538.73, "LAK, whole hole": 538.6}}], "mean_spectrum_of_those_atoms": {"cross-section_in_Mb_at_every_0.5_eV_from_528_eV": {"r²SCAN, whole hole": "0.00 0.00 0.00 0.00 0.01 0.03 0.08 0.17 0.30 0.46 0.65 0.83 0.96 0.96 0.88 0.81 0.77 0.75 0.73 0.73 0.77 0.78 0.71 0.64 0.58 0.53 0.48 0.44 0.41 0.38 0.36 0.35 0.35 0.33 0.31 0.30 0.31 0.31 0.31 0.32 0.32", "r²SCAN, half a hole": "0.00 0.00 0.00 0.01 0.02 0.06 0.12 0.22 0.35 0.48 0.63 0.77 0.88 0.92 0.91 0.91 0.92 0.90 0.87 0.89 0.95 0.96 0.90 0.83 0.76 0.69 0.63 0.59 0.53 0.48 0.45 0.44 0.42 0.39 0.37 0.37 0.36 0.36 0.36 0.36 0.35", "LAK, whole hole": "0.00 0.00 0.00 0.00 0.01 0.04 0.09 0.18 0.30 0.46 0.65 0.84 0.95 0.93 0.86 0.78 0.74 0.72 0.70 0.71 0.74 0.74 0.68 0.61 0.56 0.51 0.46 0.43 0.40 0.38 0.36 0.34 0.34 0.33 0.30 0.30 0.31 0.31 0.31 0.31 0.32"}, "peaks_in_eV_(and_Mb)": {"r²SCAN, whole hole": "534.2 (0.97), 538.3 (0.79)", "r²SCAN, half a hole": "535.9 (0.92), 538.3 (0.97)", "LAK, whole hole": "534.1 (0.96), 538.2 (0.75)"}, "edge_eV": {"r²SCAN, whole hole": 531.82, "r²SCAN, half a hole": 531.63, "LAK, whole hole": 531.81}, "mean_energy_eV": {"r²SCAN, whole hole": 538.39, "r²SCAN, half a hole": 538.61, "LAK, whole hole": 538.37}}, "run_times": ["r²SCAN ground state, with core levels and field gradients, in VASP (162 atoms): 612 s on 16 vCPUs (Intel Xeon).", "r²SCAN single point with a core hole, and its absorption at that density, in VASP, 8 runs (162 atoms): 1,847 to 2,806 s each on 16 vCPUs (AMD EPYC, Intel Xeon).", "r²SCAN single point with half a core hole, and its absorption at that density, in VASP, 8 runs (162 atoms): 1,927 to 3,149 s each on 16 vCPUs (AMD EPYC, Intel Xeon).", "LAK single point with a core hole, and its absorption at that density, in VASP, 8 runs (162 atoms): 1,421 to 3,266 s each on 16 vCPUs (AMD EPYC, Intel Xeon).", "LAK ground state, with core levels and field gradients, in VASP (162 atoms): 703 s on 16 vCPUs (AMD EPYC)."]}